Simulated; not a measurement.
{"material": "amorphous LuYO₃ on 4H-SiC", "family": "amorphous insulators on GaN and silicon carbide", "design": {"channel": "4H-SiC", "host": "Y", "guest": "Lu", "share": 0.5, "nitrogen": 0}, "what": "one periodic stack of partly crystallised LuYO₃ and 4H-SiC(0001), with two interfaces", "formula": "Lu18Y18C120H24O66Si120", "method": "Quenched from the melt with the learned potential PET-MAD, and partly relaxed in r²SCAN with the channel's inner planes held. The barriers use this stack's line-up, HSE06 edges for the channel, and dielectric-dependent PBE0 edges for the vibrating glass. The channel is two mirrored halves, whose backs are capped with hydrogen and face each other across a gap.", "check_against_measurements": {"summary": "Barriers for holes were compared with 18 photoemission values from three groups, mostly of simple oxides on GaN. A change of insulator within one group's values was 0.63 eV off, against 1.03 eV for predicting no change, but among the metal oxides alone it was hardly better than predicting no change. Barriers for electrons failed the same check (1.6 eV off, no better than no change), and oxynitrides, the interface's own dipole and the other properties are unchecked.", "properties": {"barrier for holes": {"bar": "missed, with an error in a change of 0.63 eV, where 0.5 was allowed and predicting no change gives 1.03", "least_change_taken_as_resolved": "0.65 eV"}}, "failed": {"barrier for electrons": "an error in a change of 1.63 eV, against a bar of 0.50 and 1.60 for predicting no change"}}, "known_limit": "Against 12 measured cases on GaN and SiC, ten of this method's conduction edges were within about 0.8 eV, as often high as low. MgO's was about 3 eV too low, and that of an oxide of Al and Ti 1.5 eV too high. So a change in the barrier for electrons between insulators was no better than predicting none.", "caveats": ["By our own rule, a cell is partly crystallised if its cations' strongest Bragg peak is over half a perfect crystal's. Glassy ones have 0.15 to 0.4 of it, and some lie between.", "The hybrid's gaps of these glasses can miss those of real films by about 2 eV either way. Silica's is 9.9 eV against a measured 8.9 (Afanas'ev and Stesmans, 2000), and MgO's barriers on GaN are 2.3 eV for holes and 0.1 for electrons, against a measured 1.2 and 2.8 (Supardan and colleagues, 2019)."], "quench_ps": 13.8, "partly_crystallised": true, "strongest_bragg_peak_of_the_cations": 0.596, "barriers_ev": {"electrons": -0.478, "holes": 3.005}, "r2scan_gap_at_one_k_point_ev": 2.132, "largest_force_left_ev_angstrom": 0.106, "structure_from_learned_potential": {"lattice_angstrom": [[9.228, 5.328, 0.0], [-9.228, 5.328, 0.0], [0.0, 0.0, 44.939]], "sites_fractional": [["Si", 0.9952, 0.4975, 0.6119], ["Si", 0.1633, 0.8317, 0.61], ["Si", 0.0001, 1.0, 0.6101], ["Si", 0.161, 0.3315, 0.6098], ["Si", 0.33, 0.6674, 0.6094], ["Si", 0.3284, 0.1693, 0.6096], ["Si", 0.4952, 0.5005, 0.6111], ["Si", 0.6613, 0.8348, 0.6094], ["Si", 0.492, 0.9993, 0.6095], ["Si", 0.6617, 0.3298, 0.6111], ["Si", 0.8302, 0.667, 0.6108], ["Si", 0.8279, 0.1654, 0.6087], ["C", 0.1614, 0.6641, 0.5964], ["C", 0.3269, 0.0005, 0.5958], ["C", 0.1622, 0.167, 0.5953], ["C", 0.3293, 0.499, 0.5962], ["C", 0.4959, 0.8338, 0.5953], ["C", 0.4978, 0.335, 0.5966], ["C", 0.663, 0.6668, 0.5967], ["C", 0.8316, 0.9989, 0.5961], ["C", 0.6614, 0.1651, 0.5955], ["C", 0.8302, 0.4992, 0.5973], ["C", 0.9971, 0.832, 0.5961], ["C", 0.9962, 0.3337, 0.5962], ["Si", 0.1653, 0.6659, 0.5541], ["Si", 0.3321, 0.0001, 0.5539], ["Si", 0.1658, 0.1666, 0.5536], ["Si", 0.3328, 0.4996, 0.554], ["Si", 0.4994, 0.8335, 0.5536], ["Si", 0.4999, 0.3339, 0.5543], ["Si", 0.6659, 0.6663, 0.5542], ["Si", 0.8331, 0.9996, 0.5539], ["Si", 0.6656, 0.1666, 0.5538], ["Si", 0.833, 0.4999, 0.5546], ["Si", 0.9995, 0.833, 0.554], ["Si", 0.9995, 0.3339, 0.554], ["C", 0.1667, 0.5, 0.5399], ["C", 0.3333, 0.8333, 0.5399], ["C", 0.1667, 1.0, 0.5399], ["C", 0.3333, 0.3333, 0.5399], ["C", 0.5, 0.6667, 0.5399], ["C", 0.5, 0.1667, 0.5399], ["C", 0.6667, 0.5, 0.5399], ["C", 0.8333, 0.8333, 0.5399], ["C", 0.6667, 1.0, 0.5399], ["C", 0.8333, 0.3333, 0.5399], ["C", 0.0, 0.6667, 0.5399], ["C", 0.0, 0.1667, 0.5399], ["Si", 0.1667, 0.5, 0.4978], ["Si", 0.3333, 0.8333, 0.4978], ["Si", 0.1667, 1.0, 0.4978], ["Si", 0.3333, 0.3333, 0.4978], ["Si", 0.5, 0.6667, 0.4978], ["Si", 0.5, 0.1667, 0.4978], ["Si", 0.6667, 0.5, 0.4978], ["Si", 0.8333, 0.8333, 0.4978], ["Si", 0.6667, 1.0, 0.4978], ["Si", 0.8333, 0.3333, 0.4978], ["Si", 0.0, 0.6667, 0.4978], ["Si", 0.0, 0.1667, 0.4978], ["C", 0.1667, 0.6667, 0.4837], ["C", 0.3333, 0.0, 0.4837], ["C", 0.1667, 0.1667, 0.4837], ["C", 0.3333, 0.5, 0.4837], ["C", 0.5, 0.8333, 0.4837], ["C", 0.5, 0.3333, 0.4837], ["C", 0.6667, 0.6667, 0.4837], ["C", 0.8333, 0.0, 0.4837], ["C", 0.6667, 0.1667, 0.4837], ["C", 0.8333, 0.5, 0.4837], ["C", 0.0, 0.8333, 0.4837], ["C", 0.0, 0.3333, 0.4837], ["Si", 0.1667, 0.6667, 0.4417], ["Si", 0.3333, 0.0, 0.4417], ["Si", 0.1667, 0.1667, 0.4417], ["Si", 0.3333, 0.5, 0.4417], ["Si", 0.5, 0.8333, 0.4417], ["Si", 0.5, 0.3333, 0.4417], ["Si", 0.6667, 0.6667, 0.4417], ["Si", 0.8333, 0.0, 0.4417], ["Si", 0.6667, 0.1667, 0.4417], ["Si", 0.8333, 0.5, 0.4417], ["Si", 0.0, 0.8333, 0.4417], ["Si", 0.0, 0.3333, 0.4417], ["C", 1.0, 0.5, 0.4278], ["C", 0.1667, 0.8333, 0.4278], ["C", 0.0, 0.0, 0.4278], ["C", 0.1667, 0.3333, 0.4278], ["C", 0.3333, 0.6667, 0.4278], ["C", 0.3333, 0.1667, 0.4278], ["C", 0.5, 0.5, 0.4278], ["C", 0.6667, 0.8333, 0.4278], ["C", 0.5, 1.0, 0.4278], ["C", 0.6667, 0.3333, 0.4278], ["C", 0.8333, 0.6667, 0.4278], ["C", 0.8333, 0.1667, 0.4278], ["Si", 1.0, 0.5, 0.3857], ["Si", 0.1667, 0.8333, 0.3857], ["Si", 0.0, 0.0, 0.3857], ["Si", 0.1667, 0.3333, 0.3857], ["Si", 0.3333, 0.6667, 0.3857], ["Si", 0.3333, 0.1667, 0.3857], ["Si", 0.5, 0.5, 0.3857], ["Si", 0.6667, 0.8333, 0.3857], ["Si", 0.5, 1.0, 0.3857], ["Si", 0.6667, 0.3333, 0.3857], ["Si", 0.8333, 0.6667, 0.3857], ["Si", 0.8333, 0.1667, 0.3857], ["C", 0.1667, 0.6667, 0.3717], ["C", 0.3333, 0.0, 0.3717], ["C", 0.1667, 0.1667, 0.3717], ["C", 0.3333, 0.5, 0.3717], ["C", 0.5, 0.8333, 0.3717], ["C", 0.5, 0.3333, 0.3717], ["C", 0.6667, 0.6667, 0.3717], ["C", 0.8333, 0.0, 0.3717], ["C", 0.6667, 0.1667, 0.3717], ["C", 0.8333, 0.5, 0.3717], ["C", 0.0, 0.8333, 0.3717], ["C", 0.0, 0.3333, 0.3717], ["H", 0.1667, 0.6667, 0.3479], ["H", 0.3333, 0.0, 0.3479], ["H", 0.1667, 0.1667, 0.3479], ["H", 0.3333, 0.5, 0.3479], ["H", 0.5, 0.8333, 0.3479], ["H", 0.5, 0.3333, 0.3479], ["H", 0.6667, 0.6667, 0.3479], ["H", 0.8333, 0.0, 0.3479], ["H", 0.6667, 0.1667, 0.3479], ["H", 0.8333, 0.5, 0.3479], ["H", 0.0, 0.8333, 0.3479], ["H", 0.0, 0.3333, 0.3479], ["Si", 0.0068, 0.5049, 0.9984], ["Si", 0.1703, 0.8385, 0.9986], ["Si", 0.0033, 0.0057, 0.9996], ["Si", 0.1752, 0.3369, 0.0009], ["Si", 0.3378, 0.6684, 0.0009], ["Si", 0.336, 0.1708, 0.0001], ["Si", 0.5023, 0.5002, 0.0006], ["Si", 0.6684, 0.8383, 0.9992], ["Si", 0.4998, 0.0046, 0.9998], ["Si", 0.671, 0.3393, 0.9993], ["Si", 0.8355, 0.6731, 0.9991], ["Si", 0.8386, 0.1727, 0.9987], ["C", 0.1701, 0.6706, 0.0131], ["C", 0.3342, 0.0031, 0.014], ["C", 0.1697, 0.1691, 0.0148], ["C", 0.3382, 0.5034, 0.0151], ["C", 0.5026, 0.8378, 0.0139], ["C", 0.5037, 0.3354, 0.0143], ["C", 0.668, 0.6709, 0.0135], ["C", 0.8347, 0.0041, 0.0131], ["C", 0.6705, 0.171, 0.013], ["C", 0.8391, 0.5051, 0.0129], ["C", 0.0032, 0.8374, 0.0133], ["C", 0.0047, 0.3377, 0.013], ["Si", 0.1667, 0.6673, 0.0556], ["Si", 0.3331, 0.0003, 0.0559], ["Si", 0.1672, 0.1668, 0.0562], ["Si", 0.3343, 0.5005, 0.0565], ["Si", 0.5006, 0.8342, 0.0559], ["Si", 0.5006, 0.3335, 0.056], ["Si", 0.6669, 0.6677, 0.0557], ["Si", 0.8333, 0.0007, 0.0556], ["Si", 0.6674, 0.1675, 0.0555], ["Si", 0.8346, 0.5009, 0.0554], ["Si", 0.0007, 0.834, 0.0555], ["Si", 0.0004, 0.334, 0.0556], ["C", 0.1667, 0.5, 0.0699], ["C", 0.3333, 0.8333, 0.0699], ["C", 0.1667, 1.0, 0.0699], ["C", 0.3333, 0.3333, 0.0699], ["C", 0.5, 0.6667, 0.0699], ["C", 0.5, 0.1667, 0.0699], ["C", 0.6667, 0.5, 0.0699], ["C", 0.8333, 0.8333, 0.0699], ["C", 0.6667, 1.0, 0.0699], ["C", 0.8333, 0.3333, 0.0699], ["C", 0.0, 0.6667, 0.0699], ["C", 0.0, 0.1667, 0.0699], ["Si", 0.1667, 0.5, 0.1121], ["Si", 0.3333, 0.8333, 0.1121], ["Si", 0.1667, 1.0, 0.1121], ["Si", 0.3333, 0.3333, 0.1121], ["Si", 0.5, 0.6667, 0.1121], ["Si", 0.5, 0.1667, 0.1121], ["Si", 0.6667, 0.5, 0.1121], ["Si", 0.8333, 0.8333, 0.1121], ["Si", 0.6667, 1.0, 0.1121], ["Si", 0.8333, 0.3333, 0.1121], ["Si", 0.0, 0.6667, 0.1121], ["Si", 0.0, 0.1667, 0.1121], ["C", 0.1667, 0.6667, 0.1261], ["C", 0.3333, 0.0, 0.1261], ["C", 0.1667, 0.1667, 0.1261], ["C", 0.3333, 0.5, 0.1261], ["C", 0.5, 0.8333, 0.1261], ["C", 0.5, 0.3333, 0.1261], ["C", 0.6667, 0.6667, 0.1261], ["C", 0.8333, 0.0, 0.1261], ["C", 0.6667, 0.1667, 0.1261], ["C", 0.8333, 0.5, 0.1261], ["C", 0.0, 0.8333, 0.1261], ["C", 0.0, 0.3333, 0.1261], ["Si", 0.1667, 0.6667, 0.1681], ["Si", 0.3333, 0.0, 0.1681], ["Si", 0.1667, 0.1667, 0.1681], ["Si", 0.3333, 0.5, 0.1681], ["Si", 0.5, 0.8333, 0.1681], ["Si", 0.5, 0.3333, 0.1681], ["Si", 0.6667, 0.6667, 0.1681], ["Si", 0.8333, 0.0, 0.1681], ["Si", 0.6667, 0.1667, 0.1681], ["Si", 0.8333, 0.5, 0.1681], ["Si", 0.0, 0.8333, 0.1681], ["Si", 0.0, 0.3333, 0.1681], ["C", 1.0, 0.5, 0.182], ["C", 0.1667, 0.8333, 0.182], ["C", 0.0, 0.0, 0.182], ["C", 0.1667, 0.3333, 0.182], ["C", 0.3333, 0.6667, 0.182], ["C", 0.3333, 0.1667, 0.182], ["C", 0.5, 0.5, 0.182], ["C", 0.6667, 0.8333, 0.182], ["C", 0.5, 1.0, 0.182], ["C", 0.6667, 0.3333, 0.182], ["C", 0.8333, 0.6667, 0.182], ["C", 0.8333, 0.1667, 0.182], ["Si", 1.0, 0.5, 0.2241], ["Si", 0.1667, 0.8333, 0.2241], ["Si", 0.0, 0.0, 0.2241], ["Si", 0.1667, 0.3333, 0.2241], ["Si", 0.3333, 0.6667, 0.2241], ["Si", 0.3333, 0.1667, 0.2241], ["Si", 0.5, 0.5, 0.2241], ["Si", 0.6667, 0.8333, 0.2241], ["Si", 0.5, 1.0, 0.2241], ["Si", 0.6667, 0.3333, 0.2241], ["Si", 0.8333, 0.6667, 0.2241], ["Si", 0.8333, 0.1667, 0.2241], ["C", 0.1667, 0.6667, 0.2381], ["C", 0.3333, 0.0, 0.2381], ["C", 0.1667, 0.1667, 0.2381], ["C", 0.3333, 0.5, 0.2381], ["C", 0.5, 0.8333, 0.2381], ["C", 0.5, 0.3333, 0.2381], ["C", 0.6667, 0.6667, 0.2381], ["C", 0.8333, 0.0, 0.2381], ["C", 0.6667, 0.1667, 0.2381], ["C", 0.8333, 0.5, 0.2381], ["C", 0.0, 0.8333, 0.2381], ["C", 0.0, 0.3333, 0.2381], ["H", 0.1667, 0.6667, 0.262], ["H", 0.3333, 0.0, 0.262], ["H", 0.1667, 0.1667, 0.262], ["H", 0.3333, 0.5, 0.262], ["H", 0.5, 0.8333, 0.262], ["H", 0.5, 0.3333, 0.262], ["H", 0.6667, 0.6667, 0.262], ["H", 0.8333, 0.0, 0.262], ["H", 0.6667, 0.1667, 0.262], ["H", 0.8333, 0.5, 0.262], ["H", 0.0, 0.8333, 0.262], ["H", 0.0, 0.3333, 0.262], ["Y", 0.1305, 0.9694, 0.8029], ["O", 0.23, 0.8592, 0.7151], ["O", 0.1799, 0.5024, 0.9082], ["Y", 0.1632, 0.0232, 0.9337], ["Y", 0.6441, 0.0745, 0.6774], ["Lu", 0.3189, 0.3436, 0.6764], ["Y", 0.7495, 0.2881, 0.8643], ["O", 0.1642, 0.8269, 0.6468], ["O", 0.0626, 0.145, 0.9049], ["O", 0.1143, 0.2599, 0.7156], ["O", 0.8117, 0.5809, 0.8501], ["O", 0.9937, 0.9054, 0.7066], ["O", 0.3681, 0.6886, 0.7625], ["O", 0.1773, 0.8429, 0.9617], ["O", 0.9941, 0.4929, 0.6495], ["O", 0.3827, 0.3834, 0.8531], ["Y", 0.1699, 0.6711, 0.6789], ["Lu", 0.3447, 0.164, 0.8608], ["O", 0.0185, 0.5097, 0.9607], ["O", 0.3431, 0.6627, 0.9645], ["O", 0.8202, 0.1136, 0.7692], ["Lu", 0.2278, 0.7056, 0.9315], ["O", 0.8295, 0.6761, 0.9631], ["Lu", 0.5193, 0.1033, 0.8034], ["O", 0.7315, 0.853, 0.8528], ["Lu", 0.8003, 0.5456, 0.802], ["Y", 0.7782, 0.4922, 0.6799], ["O", 0.4013, 0.4185, 0.7563], ["Lu", 0.4894, 0.6901, 0.6778], ["O", 0.6621, 0.3251, 0.6472], ["Y", 0.7499, 0.9096, 0.799], ["O", 0.7558, 0.3141, 0.8082], ["O", 0.465, 0.8164, 0.91], ["O", 0.7885, 0.8264, 0.7579], ["Lu", 0.393, 0.4126, 0.8059], ["O", 0.2773, 0.5423, 0.6987], ["Y", 0.2164, 0.4666, 0.7454], ["O", 0.7088, 0.3672, 0.9038], ["O", 0.5724, 0.5531, 0.9043], ["Y", 0.9683, 0.2861, 0.8028], ["O", 0.8335, 0.0465, 0.6961], ["O", 0.5196, 0.1167, 0.8519], ["Lu", 0.6116, 0.6091, 0.8586], ["O", 0.97, 0.0711, 0.8159], ["Y", 0.4119, 0.8916, 0.7422], ["Lu", 0.9443, 0.0499, 0.736], ["Lu", 0.8301, 0.8551, 0.6747], ["O", 0.1921, 0.3415, 0.9652], ["O", 0.6519, 0.6428, 0.7008], ["Lu", 0.5087, 0.656, 0.9362], ["O", 0.009, 0.9946, 0.6467], ["O", 0.4968, 0.0083, 0.9636], ["O", 0.3159, 0.1794, 0.6456], ["O", 0.3583, 0.1568, 0.9057], ["Lu", 0.0491, 0.3014, 0.9336], ["O", 0.3307, 0.6724, 0.6455], ["O", 0.1369, 0.9634, 0.8534], ["O", 0.5517, 0.9189, 0.8119], ["O", 0.8246, 0.1642, 0.6448], ["Y", 0.2142, 0.4824, 0.8614], ["O", 0.8459, 0.1793, 0.9614], ["Y", 0.3543, 0.1931, 0.7486], ["O", 0.6173, 0.5849, 0.8044], ["Y", 0.6539, 0.0189, 0.9353], ["Lu", 0.6272, 0.6082, 0.7476], ["O", 0.3532, 0.1981, 0.7023], ["O", 0.7827, 0.2914, 0.702], ["Y", 0.5471, 0.8962, 0.8636], ["Lu", 0.3232, 0.719, 0.8075], ["O", 0.7393, 0.4929, 0.7538], ["O", 0.128, 0.0297, 0.7571], ["O", 0.499, 0.492, 0.9641], ["Lu", 0.7768, 0.3049, 0.7488], ["Lu", 0.0357, 0.7309, 0.8616], ["O", 0.675, 0.3517, 0.9628], ["O", 0.2125, 0.4468, 0.8053], ["O", 0.3095, 0.9083, 0.7899], ["O", 0.9869, 0.7425, 0.7902], ["O", 0.736, 0.0857, 0.8868], ["Y", 0.196, 0.9993, 0.678], ["O", 0.4828, 0.5035, 0.648], ["O", 0.4312, 0.6653, 0.8464], ["O", 0.8283, 0.6718, 0.6475], ["Y", 0.9277, 0.0724, 0.866], ["O", 0.6596, 0.8418, 0.9618], ["O", 0.009, 0.017, 0.9638], ["Y", 0.8601, 0.5418, 0.9341], ["O", 0.9753, 0.6106, 0.7062], ["O", 0.1637, 0.6527, 0.8438], ["Lu", 0.0205, 0.775, 0.7389], ["O", 0.0013, 0.4153, 0.7616], ["O", 0.514, 0.8715, 0.7028], ["Lu", 0.5112, 0.3361, 0.9318], ["O", 0.9701, 0.3001, 0.8533], ["O", 0.1528, 0.3239, 0.6466], ["O", 0.0509, 0.7146, 0.907], ["O", 0.3616, 0.1925, 0.8044], ["O", 0.4799, 0.9971, 0.6452], ["Y", 0.9804, 0.2841, 0.6798], ["O", 0.5349, 0.1367, 0.7544], ["O", 0.6555, 0.8383, 0.6463], ["O", 0.3388, 0.1756, 0.9637]]}, "structure_after_r2scan": {"lattice_angstrom": [[9.228, 5.328, 0.0], [-9.228, 5.328, 0.0], [0.0, 0.0, 44.939]], "sites_fractional": [["Si", 0.9956, 0.4945, 0.6117], ["Si", 0.1636, 0.8278, 0.6099], ["Si", 0.0015, 0.9976, 0.61], ["Si", 0.1628, 0.3296, 0.6097], ["Si", 0.3316, 0.665, 0.6095], ["Si", 0.3288, 0.1656, 0.609], ["Si", 0.4956, 0.4971, 0.6106], ["Si", 0.6627, 0.8326, 0.6097], ["Si", 0.493, 0.9974, 0.6102], ["Si", 0.6619, 0.3274, 0.6108], ["Si", 0.831, 0.6638, 0.6105], ["Si", 0.8291, 0.1628, 0.6088], ["C", 0.1626, 0.6614, 0.5965], ["C", 0.3278, 0.9975, 0.596], ["C", 0.1632, 0.165, 0.5953], ["C", 0.3302, 0.4972, 0.5961], ["C", 0.4973, 0.8323, 0.5958], ["C", 0.4977, 0.3319, 0.5964], ["C", 0.6636, 0.6646, 0.5969], ["C", 0.8325, 0.9967, 0.5963], ["C", 0.6624, 0.1627, 0.5957], ["C", 0.8307, 0.4967, 0.5971], ["C", 0.9979, 0.8295, 0.5962], ["C", 0.9971, 0.3311, 0.5963], ["Si", 0.1655, 0.6653, 0.5541], ["Si", 0.3323, 0.9995, 0.5539], ["Si", 0.1658, 0.1663, 0.5536], ["Si", 0.3328, 0.4993, 0.554], ["Si", 0.4997, 0.8334, 0.5539], ["Si", 0.4998, 0.3333, 0.5541], ["Si", 0.666, 0.6661, 0.5543], ["Si", 0.8333, 0.9992, 0.554], ["Si", 0.6656, 0.1659, 0.5539], ["Si", 0.8332, 0.4994, 0.5545], ["Si", 0.9997, 0.8326, 0.554], ["Si", 0.9997, 0.3335, 0.554], ["C", 0.1667, 0.5, 0.5399], ["C", 0.3333, 0.8333, 0.5399], ["C", 0.1667, 1.0, 0.5399], ["C", 0.3333, 0.3333, 0.5399], ["C", 0.5, 0.6667, 0.5399], ["C", 0.5, 0.1667, 0.5399], ["C", 0.6667, 0.5, 0.5399], ["C", 0.8333, 0.8333, 0.5399], ["C", 0.6667, 1.0, 0.5399], ["C", 0.8333, 0.3333, 0.5399], ["C", 0.0, 0.6667, 0.5399], ["C", 0.0, 0.1667, 0.5399], ["Si", 0.1667, 0.5, 0.4978], ["Si", 0.3333, 0.8333, 0.4978], ["Si", 0.1667, 1.0, 0.4978], ["Si", 0.3333, 0.3333, 0.4978], ["Si", 0.5, 0.6667, 0.4978], ["Si", 0.5, 0.1667, 0.4978], ["Si", 0.6667, 0.5, 0.4978], ["Si", 0.8333, 0.8333, 0.4978], ["Si", 0.6667, 1.0, 0.4978], ["Si", 0.8333, 0.3333, 0.4978], ["Si", 0.0, 0.6667, 0.4978], ["Si", 0.0, 0.1667, 0.4978], ["C", 0.1667, 0.6667, 0.4837], ["C", 0.3333, 0.0, 0.4837], ["C", 0.1667, 0.1667, 0.4837], ["C", 0.3333, 0.5, 0.4837], ["C", 0.5, 0.8333, 0.4837], ["C", 0.5, 0.3333, 0.4837], ["C", 0.6667, 0.6667, 0.4837], ["C", 0.8333, 0.0, 0.4837], ["C", 0.6667, 0.1667, 0.4837], ["C", 0.8333, 0.5, 0.4837], ["C", 0.0, 0.8333, 0.4837], ["C", 0.0, 0.3333, 0.4837], ["Si", 0.1667, 0.6667, 0.4417], ["Si", 0.3333, 0.0, 0.4417], ["Si", 0.1667, 0.1667, 0.4417], ["Si", 0.3333, 0.5, 0.4417], ["Si", 0.5, 0.8333, 0.4417], ["Si", 0.5, 0.3333, 0.4417], ["Si", 0.6667, 0.6667, 0.4417], ["Si", 0.8333, 0.0, 0.4417], ["Si", 0.6667, 0.1667, 0.4417], ["Si", 0.8333, 0.5, 0.4417], ["Si", 0.0, 0.8333, 0.4417], ["Si", 0.0, 0.3333, 0.4417], ["C", 1.0, 0.5, 0.4278], ["C", 0.1667, 0.8333, 0.4278], ["C", 0.0, 0.0, 0.4278], ["C", 0.1667, 0.3333, 0.4278], ["C", 0.3333, 0.6667, 0.4278], ["C", 0.3333, 0.1667, 0.4278], ["C", 0.5, 0.5, 0.4278], ["C", 0.6667, 0.8333, 0.4278], ["C", 0.5, 1.0, 0.4278], ["C", 0.6667, 0.3333, 0.4278], ["C", 0.8333, 0.6667, 0.4278], ["C", 0.8333, 0.1667, 0.4278], ["Si", 1.0, 0.5, 0.3857], ["Si", 0.1667, 0.8333, 0.3857], ["Si", 0.0, 0.0, 0.3857], ["Si", 0.1667, 0.3333, 0.3857], ["Si", 0.3333, 0.6667, 0.3857], ["Si", 0.3333, 0.1667, 0.3857], ["Si", 0.5, 0.5, 0.3857], ["Si", 0.6667, 0.8333, 0.3857], ["Si", 0.5, 1.0, 0.3857], ["Si", 0.6667, 0.3333, 0.3857], ["Si", 0.8333, 0.6667, 0.3857], ["Si", 0.8333, 0.1667, 0.3857], ["C", 0.1667, 0.6667, 0.3717], ["C", 0.3333, 0.0, 0.3717], ["C", 0.1667, 0.1667, 0.3717], ["C", 0.3333, 0.5, 0.3717], ["C", 0.5, 0.8333, 0.3717], ["C", 0.5, 0.3333, 0.3717], ["C", 0.6667, 0.6667, 0.3717], ["C", 0.8333, 0.0, 0.3717], ["C", 0.6667, 0.1667, 0.3717], ["C", 0.8333, 0.5, 0.3717], ["C", 0.0, 0.8333, 0.3717], ["C", 0.0, 0.3333, 0.3717], ["H", 0.1667, 0.6667, 0.3479], ["H", 0.3333, 0.0, 0.3479], ["H", 0.1667, 0.1667, 0.3479], ["H", 0.3333, 0.5, 0.3479], ["H", 0.5, 0.8333, 0.3479], ["H", 0.5, 0.3333, 0.3479], ["H", 0.6667, 0.6667, 0.3479], ["H", 0.8333, 0.0, 0.3479], ["H", 0.6667, 0.1667, 0.3479], ["H", 0.8333, 0.5, 0.3479], ["H", 0.0, 0.8333, 0.3479], ["H", 0.0, 0.3333, 0.3479], ["Si", 0.0017, 0.5021, 0.9993], ["Si", 0.1701, 0.8329, 0.9989], ["Si", 0.0054, 0.0074, 0.9987], ["Si", 0.1731, 0.338, 0.0011], ["Si", 0.3415, 0.6676, 0.0005], ["Si", 0.3342, 0.1679, 0.0006], ["Si", 0.4995, 0.4953, 0.0007], ["Si", 0.6703, 0.8394, 1.0], ["Si", 0.4995, 0.0036, 0.9998], ["Si", 0.6702, 0.3373, 0.0], ["Si", 0.8338, 0.6716, 0.9986], ["Si", 0.8368, 0.1698, 0.999], ["C", 0.1708, 0.6668, 0.0129], ["C", 0.3329, 0.0003, 0.0139], ["C", 0.1695, 0.1698, 0.0145], ["C", 0.3379, 0.502, 0.0151], ["C", 0.5033, 0.8378, 0.0139], ["C", 0.5023, 0.3323, 0.0145], ["C", 0.6664, 0.6688, 0.0131], ["C", 0.8372, 0.0038, 0.0132], ["C", 0.67, 0.1696, 0.0132], ["C", 0.8367, 0.5048, 0.0133], ["C", 0.0031, 0.837, 0.0123], ["C", 0.002, 0.3359, 0.0132], ["Si", 0.1673, 0.6665, 0.0556], ["Si", 0.3328, 0.9997, 0.0559], ["Si", 0.167, 0.1668, 0.0561], ["Si", 0.3342, 0.5003, 0.0565], ["Si", 0.5005, 0.8341, 0.0559], ["Si", 0.5002, 0.3328, 0.0562], ["Si", 0.6664, 0.667, 0.0556], ["Si", 0.8341, 0.0007, 0.0556], ["Si", 0.6674, 0.1671, 0.0556], ["Si", 0.834, 0.501, 0.0556], ["Si", 0.0007, 0.8342, 0.0552], ["Si", 0.9998, 0.3336, 0.0557], ["C", 0.1667, 0.5, 0.0699], ["C", 0.3333, 0.8333, 0.0699], ["C", 0.1667, 1.0, 0.0699], ["C", 0.3333, 0.3333, 0.0699], ["C", 0.5, 0.6667, 0.0699], ["C", 0.5, 0.1667, 0.0699], ["C", 0.6667, 0.5, 0.0699], ["C", 0.8333, 0.8333, 0.0699], ["C", 0.6667, 1.0, 0.0699], ["C", 0.8333, 0.3333, 0.0699], ["C", 0.0, 0.6667, 0.0699], ["C", 0.0, 0.1667, 0.0699], ["Si", 0.1667, 0.5, 0.1121], ["Si", 0.3333, 0.8333, 0.1121], ["Si", 0.1667, 1.0, 0.1121], ["Si", 0.3333, 0.3333, 0.1121], ["Si", 0.5, 0.6667, 0.1121], ["Si", 0.5, 0.1667, 0.1121], ["Si", 0.6667, 0.5, 0.1121], ["Si", 0.8333, 0.8333, 0.1121], ["Si", 0.6667, 1.0, 0.1121], ["Si", 0.8333, 0.3333, 0.1121], ["Si", 0.0, 0.6667, 0.1121], ["Si", 0.0, 0.1667, 0.1121], ["C", 0.1667, 0.6667, 0.1261], ["C", 0.3333, 0.0, 0.1261], ["C", 0.1667, 0.1667, 0.1261], ["C", 0.3333, 0.5, 0.1261], ["C", 0.5, 0.8333, 0.1261], ["C", 0.5, 0.3333, 0.1261], ["C", 0.6667, 0.6667, 0.1261], ["C", 0.8333, 0.0, 0.1261], ["C", 0.6667, 0.1667, 0.1261], ["C", 0.8333, 0.5, 0.1261], ["C", 0.0, 0.8333, 0.1261], ["C", 0.0, 0.3333, 0.1261], ["Si", 0.1667, 0.6667, 0.1681], ["Si", 0.3333, 0.0, 0.1681], ["Si", 0.1667, 0.1667, 0.1681], ["Si", 0.3333, 0.5, 0.1681], ["Si", 0.5, 0.8333, 0.1681], ["Si", 0.5, 0.3333, 0.1681], ["Si", 0.6667, 0.6667, 0.1681], ["Si", 0.8333, 0.0, 0.1681], ["Si", 0.6667, 0.1667, 0.1681], ["Si", 0.8333, 0.5, 0.1681], ["Si", 0.0, 0.8333, 0.1681], ["Si", 0.0, 0.3333, 0.1681], ["C", 1.0, 0.5, 0.182], ["C", 0.1667, 0.8333, 0.182], ["C", 0.0, 0.0, 0.182], ["C", 0.1667, 0.3333, 0.182], ["C", 0.3333, 0.6667, 0.182], ["C", 0.3333, 0.1667, 0.182], ["C", 0.5, 0.5, 0.182], ["C", 0.6667, 0.8333, 0.182], ["C", 0.5, 1.0, 0.182], ["C", 0.6667, 0.3333, 0.182], ["C", 0.8333, 0.6667, 0.182], ["C", 0.8333, 0.1667, 0.182], ["Si", 1.0, 0.5, 0.2241], ["Si", 0.1667, 0.8333, 0.2241], ["Si", 0.0, 0.0, 0.2241], ["Si", 0.1667, 0.3333, 0.2241], ["Si", 0.3333, 0.6667, 0.2241], ["Si", 0.3333, 0.1667, 0.2241], ["Si", 0.5, 0.5, 0.2241], ["Si", 0.6667, 0.8333, 0.2241], ["Si", 0.5, 1.0, 0.2241], ["Si", 0.6667, 0.3333, 0.2241], ["Si", 0.8333, 0.6667, 0.2241], ["Si", 0.8333, 0.1667, 0.2241], ["C", 0.1667, 0.6667, 0.2381], ["C", 0.3333, 0.0, 0.2381], ["C", 0.1667, 0.1667, 0.2381], ["C", 0.3333, 0.5, 0.2381], ["C", 0.5, 0.8333, 0.2381], ["C", 0.5, 0.3333, 0.2381], ["C", 0.6667, 0.6667, 0.2381], ["C", 0.8333, 0.0, 0.2381], ["C", 0.6667, 0.1667, 0.2381], ["C", 0.8333, 0.5, 0.2381], ["C", 0.0, 0.8333, 0.2381], ["C", 0.0, 0.3333, 0.2381], ["H", 0.1667, 0.6667, 0.262], ["H", 0.3333, 0.0, 0.262], ["H", 0.1667, 0.1667, 0.262], ["H", 0.3333, 0.5, 0.262], ["H", 0.5, 0.8333, 0.262], ["H", 0.5, 0.3333, 0.262], ["H", 0.6667, 0.6667, 0.262], ["H", 0.8333, 0.0, 0.262], ["H", 0.6667, 0.1667, 0.262], ["H", 0.8333, 0.5, 0.262], ["H", 0.0, 0.8333, 0.262], ["H", 0.0, 0.3333, 0.262], ["Y", 0.1532, 0.947, 0.8028], ["O", 0.2395, 0.8456, 0.716], ["O", 0.1502, 0.4531, 0.9081], ["Y", 0.1713, 0.9977, 0.9344], ["Y", 0.6487, 0.0593, 0.6773], ["Lu", 0.3253, 0.3292, 0.6756], ["Y", 0.7674, 0.2658, 0.8653], ["O", 0.1643, 0.8179, 0.6469], ["O", 0.0839, 0.1126, 0.9029], ["O", 0.1305, 0.2433, 0.7137], ["O", 0.8213, 0.5435, 0.8505], ["O", 0.0042, 0.8937, 0.7055], ["O", 0.3881, 0.6634, 0.7633], ["O", 0.1751, 0.8253, 0.962], ["O", 0.9934, 0.4882, 0.6495], ["O", 0.4193, 0.3581, 0.8543], ["Y", 0.1718, 0.6597, 0.6786], ["Lu", 0.3662, 0.134, 0.862], ["O", 0.0025, 0.5077, 0.9617], ["O", 0.3573, 0.6631, 0.9638], ["O", 0.8353, 0.0795, 0.7698], ["Lu", 0.189, 0.6418, 0.9355], ["O", 0.8249, 0.6726, 0.9624], ["Lu", 0.5405, 0.0761, 0.8035], ["O", 0.7521, 0.8231, 0.8534], ["Lu", 0.8105, 0.5183, 0.8018], ["Y", 0.7856, 0.4834, 0.6786], ["O", 0.4128, 0.3928, 0.757], ["Lu", 0.4917, 0.6748, 0.6771], ["O", 0.6611, 0.3224, 0.6469], ["Y", 0.7703, 0.8739, 0.7986], ["O", 0.7706, 0.2865, 0.8073], ["O", 0.5009, 0.8023, 0.9088], ["O", 0.8153, 0.797, 0.7563], ["Lu", 0.4107, 0.3879, 0.8069], ["O", 0.2813, 0.5335, 0.6994], ["Y", 0.2317, 0.4441, 0.7449], ["O", 0.7051, 0.3253, 0.9047], ["O", 0.6142, 0.545, 0.9076], ["Y", 0.9815, 0.2548, 0.802], ["O", 0.8432, 0.0368, 0.6968], ["O", 0.5404, 0.089, 0.8522], ["Lu", 0.6262, 0.5791, 0.8606], ["O", 0.9869, 0.0395, 0.8158], ["Y", 0.4197, 0.8634, 0.7423], ["Lu", 0.9614, 0.0371, 0.735], ["Lu", 0.8378, 0.8458, 0.6739], ["O", 0.1843, 0.3489, 0.9652], ["O", 0.6531, 0.6201, 0.7006], ["Lu", 0.5407, 0.6604, 0.938], ["O", 0.0122, 0.9913, 0.6467], ["O", 0.4979, 0.0101, 0.9637], ["O", 0.3165, 0.1704, 0.6453], ["O", 0.369, 0.1246, 0.9069], ["Lu", 0.0374, 0.2383, 0.9345], ["O", 0.3346, 0.668, 0.6458], ["O", 0.1583, 0.9364, 0.8528], ["O", 0.5749, 0.8914, 0.8122], ["O", 0.8278, 0.1596, 0.6451], ["Y", 0.2168, 0.456, 0.8627], ["O", 0.8412, 0.1688, 0.9615], ["Y", 0.3744, 0.1716, 0.7479], ["O", 0.6342, 0.5671, 0.8043], ["Y", 0.648, 0.0153, 0.9345], ["Lu", 0.6362, 0.5821, 0.7471], ["O", 0.3711, 0.1881, 0.7021], ["O", 0.7904, 0.2784, 0.7015], ["Y", 0.5733, 0.8721, 0.8639], ["Lu", 0.3459, 0.6927, 0.8086], ["O", 0.7409, 0.4597, 0.7547], ["O", 0.1456, 0.0144, 0.7574], ["O", 0.4924, 0.4777, 0.9641], ["Lu", 0.7868, 0.2814, 0.7482], ["Lu", 0.047, 0.7037, 0.8607], ["O", 0.674, 0.3484, 0.9635], ["O", 0.2273, 0.4179, 0.8062], ["O", 0.3274, 0.8797, 0.7914], ["O", 0.9974, 0.7188, 0.7919], ["O", 0.7614, 0.067, 0.8867], ["Y", 0.2081, 0.9908, 0.6776], ["O", 0.4836, 0.4966, 0.6476], ["O", 0.4455, 0.6338, 0.8478], ["O", 0.8314, 0.6662, 0.6473], ["Y", 0.9457, 0.0445, 0.8653], ["O", 0.6698, 0.8499, 0.9627], ["O", 0.0195, 0.0295, 0.9622], ["Y", 0.8384, 0.5293, 0.932], ["O", 0.9784, 0.5993, 0.7071], ["O", 0.1778, 0.6259, 0.8442], ["Lu", 0.023, 0.7628, 0.739], ["O", 0.0131, 0.3814, 0.7604], ["O", 0.5249, 0.8568, 0.703], ["Lu", 0.5063, 0.3131, 0.9333], ["O", 0.9856, 0.2716, 0.8518], ["O", 0.1592, 0.3224, 0.6467], ["O", 0.0456, 0.6869, 0.9064], ["O", 0.3829, 0.168, 0.8044], ["O", 0.4812, 0.9958, 0.6461], ["Y", 0.9862, 0.2711, 0.6796], ["O", 0.5501, 0.1072, 0.7543], ["O", 0.6598, 0.8353, 0.647], ["O", 0.3333, 0.1669, 0.9639]]}, "definitions": "The barrier for holes is the channel's valence edge less the insulator's, and that for electrons is the insulator's conduction edge less the channel's. By our own rule, the glass's valence edge passes over one filled level for every 20 anions, which in oxides usually puts it 0.2 to 0.7 eV under the highest, and with nitrogen can put it further. Its conduction edge passes over up to as many empty levels that are spread over fewer than ten atoms.", "run_times": ["r²SCAN and HSE06 on the channel's crystal (8 atoms): 8 s on 16 vCPUs (Intel Xeon).", "melt, quench and vibrations of the glass with PET-MAD, 6 runs (100 atoms): 643 to 2,662 s each on 4 vCPUs (AMD EPYC, Intel Xeon).", "r²SCAN relaxation of the glass in the DFT code, 6 runs (100 atoms): 148 to 822 s each on 16 vCPUs (AMD EPYC, Intel Xeon).", "levels of the glass in the DFT code, once with HSE06 and twice with dielectric-dependent PBE0, 6 runs (100 atoms): 433 to 948 s each on 16 vCPUs (AMD EPYC, Intel Xeon).", "melt and quench of the insulator on the channel with PET-MAD, 10 runs (270 atoms): 954 to 1,884 s each on 16 vCPUs (AMD EPYC).", "r²SCAN relaxation of the stack in the DFT code, 10 runs (366 atoms): 256 to 1,182 s each on 16 vCPUs (AMD EPYC, Intel Xeon)."]}